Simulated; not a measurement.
{"formula": "Cu0.125Ag0.875GaSe2", "space_group": "I-42d", "property": "random alloy", "of": {"alloy": "Cu1-xAgxGaSe2", "x": 0.875}, "method": {"name": "r²SCAN on a special quasirandom cell of 96 atoms, at 0 K and without the entropy of mixing; the gap is HSE06's without spin–orbit coupling, self-consistent on one k-point, plus what a dense mesh adds in the end members, and with degenerate band edges averaged", "program": "The DFT code, and icet 4.0 for the arrangement", "known_error": "In our tests on 14 alloys of tetrahedral semiconductors, the gap (with spin–orbit coupling, where that was calculated) was on average 0.2 eV narrower than the measured one (mostly at low temperature); and six alloys' interaction parameters lay on average 0.03 eV from those fitted to phase diagrams, usually above."}, "notes": ["The gap with spin–orbit coupling is HSE06's, less the 0.03 eV that the coupling takes from the end members' gaps in r²SCAN, in proportion.", "In our tests two codes' mixing energies differed by up to 1.3 meV per atom, which here would be 0.05 eV in the interaction parameter.", "The cell holds only 3 Cu atoms, so it is a rough stand-in for a random alloy, above all for the bowing.", "The distances are means over each shared site's 4 nearest atoms.", "The formation energy is relative to fcc Ag, fcc Cu, α-Ga and trigonal Se."], "structure": {"cell": {"a": 5.952, "c": 11.052}, "sites": [[{"Cu": 0.125, "Ag": 0.875}, "4a", 0, 0, 0], ["Ga", "4b", 0, 0, 0.5], ["Se", "8d", 0.2778, 0.25, 0.125]], "relaxed_in": "r²SCAN", "starting_structure": "one between the relaxed CuGaSe2 and AgGaSe2, both begun in the structure of CuGaSe2, which is a measured one from the Crystallography Open Database"}, "values": {"band_gap_eV": 1.36, "band_gap_with_spin_orbit_eV": 1.33, "gap_type": "direct", "valence_top_at": "Γ", "conduction_bottom_at": "Γ", "bowing_at_this_x_eV": 0.35, "end_members_gaps_in_this_structure_eV": {"CuGaSe2": 1.35, "AgGaSe2": 1.4}, "mixing_energy_meV_per_atom": 4.7, "interaction_parameter_eV_per_shared_site": 0.171, "formation_energy_eV_per_atom": -0.541, "density_g_per_cm3": 5.6, "volume_Å3_per_atom": 24.47, "volume_above_vegards_law_percent": -0.1, "mean_nearest_neighbour_distances_Å": {"Cu–Se": 2.46, "Ag–Se": 2.64}}, "ground_state": {"method": "r²SCAN", "program": "dft", "energy_above_hull_meV_per_atom": 5}, "notes_on_the_results": {"notes": ["The structure is the supercell's average, in CuGaSe2's symmetry, and the atoms lie up to 0.21 Å from its sites. A learned potential took the relaxation's first steps, and DFT finished it."]}, "run_times": {"this_property": ["r²SCAN single point, 3 runs (8 atoms): from 16 s (75 k-points, spin-polarised) to 24 s (256 k-points) on 4 vCPUs (Intel Xeon), summing to 56 s.", "r²SCAN relaxation (8 atoms, 5×5×5 k-mesh, 5 steps): 35 s on 4 vCPUs (Intel Xeon).", "r²SCAN single point with band energies, 2 runs (8 atoms, 147 k-points): 11 s (bands at 3 k-points) and 34 s (bands at 90 k-points) on 4 vCPUs.", "The learned potential PET-MAD, first guess at the structure, which DFT may not use (8 atoms): 12 s on 4 vCPUs (AMD EPYC).", "r²SCAN single point, 7 runs (8 atoms): from 9 s (6×6×6 k-mesh) to 13 s (96 k-points) on 4 vCPUs (AMD EPYC), summing to 77 s.", "r²SCAN relaxation, 2 runs (8 atoms): 14 s (5×5×5 k-mesh, 4 steps) and 14 s (75 k-points, 5 steps) on 4 vCPUs (AMD EPYC).", "r²SCAN relaxation (96 atoms, 2×2×2 k-mesh, 4 steps): 2.0 min on 16 vCPUs (AMD EPYC).", "r²SCAN single point with band energies, 4 runs (8 atoms): from 7 s (12 k-points, bands at 3 k-points) to 19 s (5×5×5 k-mesh, bands at 70 k-points) on 4 vCPUs (AMD EPYC), summing to 43 s.", "r²SCAN single point with band energies (96 atoms, 1 k-point, bands at 1 k-point): 30 s on 16 vCPUs (AMD EPYC).", "The learned potential PET-MAD, relaxations of the shaken end members, with the choice of their supercell (96 atoms): 58 s on 4 vCPUs (AMD EPYC).", "HSE06 single point with band energies, 4 runs (8 atoms, bands at 3 k-points): from 19 s (12 k-points) to 30 s (5×5×5 k-mesh) on 16 vCPUs (AMD EPYC), summing to 1.7 min.", "icet and the learned potential PET-MAD, search for a special quasirandom structure, and its relaxation to start DFT from (96 atoms): 60 s on 4 vCPUs (AMD EPYC).", "r²SCAN+SOC single point with band energies, 2 runs (8 atoms, 12 k-points, bands at 3 k-points): 18 s each on 4 vCPUs (AMD EPYC).", "HSE06 single point with unfolded bands (96 atoms, 1 k-point, bands at 1 k-point): 29 min on 32 vCPUs (AMD EPYC).", "Together these used 17 vCPU-hours.", "Its runs, timed or not, include those on its pure end members."]}}